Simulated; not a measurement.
{"fragment": "cyclo[CH(CH(CH3)2)CH2CH2CH(CH3)CH2CH2]", "formula": "C10H20", "face": "Ru(0001)", "about": "Part of a network of reactions for the thermal atomic layer deposition of Ru on itself. The slab was cut from the crystal at rev-vdW-DF2's lattice (a = 2.711, c = 4.276 Å), and is 6.4 Å thick, with its lowest 50% of atoms held. In rev-vdW-DF2's tests of this slab with Cl, CO and an adatom, a finer k-mesh than the energies' moved an energy of adsorption by up to 0.01 eV (0.5%), a wider cell (where the site was the same) by 0.01 eV (0.6%), and more held layers by 0.07 eV (3.3%), where the percentages are of those energies' mean size.", "method": "Plane-wave PAW DFT. rev-vdW-DF2 made the structures and vibrations, from starts that learned potentials proposed, and r²SCAN+rVV10, optB88-vdW and RPBE are single points on those structures. optB88-vdW is close kin to rev-vdW-DF2, so their agreement shows little, and RPBE has no dispersion, so it binds large fragments too weakly. A star marks what is adsorbed. Each fragment is alone in its cell on a clean face, where a film that grows is crowded and rough. Energies are electronic, with no zero-point energy unless they say so. The slab is Ru100, with its lowest 50 atoms held, in a cell of 1.59 nm² by 25 Å, with a dipole correction. Its k-mesh is 2×2 shifted for structures and 3×3 shifted for energies, which are extrapolated from a Gaussian smearing of 0.2 eV. Each energy had a search for lower electronic states. rev-vdW-DF2's also tested for a magnet, and the other methods have spin only where it found one. Free molecules and solids were relaxed in rev-vdW-DF2 too, in cells and meshes of their own, and each method has one cutoff for them and the slab. Atoms count as bonded within 1.22 times the sum of their covalent radii plus 0.1 Å, and hollows of different stacking aren't told apart. Wavenumbers are with the slab held still, so by the reduced mass the stretch of a bond to one of its atoms is too low, by up to about half where that atom is much the lighter.", "search": "The learned potential PET-MAD relaxed 64 starts, which were made by docking it at random sites. It then tried 32 changes to the lowest. Another learned potential relaxed 96 more starts. DFT relaxed 4 of the proposed structures.", "known_errors": ["Against 9 binding energies of H, O and small molecules on Ru, Rh and Ir, derived from measurements, the mean absolute error was 0.33 eV (29% of the mean size) in rev-vdW-DF2, 0.49 (43%) in r²SCAN+rVV10, 0.33 (29%) in optB88-vdW and 0.29 (25%) in RPBE. In rev-vdW-DF2, all of them were too strong. RPBE's error is mostly that of NH₃ and two alkanes, which it binds too weakly or not at all. In rev-vdW-DF2, 7 differences between them of over 0.2 eV (0.61 on average) were 25% off, and 100% had the right sign. So rev-vdW-DF2 missed our pass mark (0.2 eV and 25%, with differences under 50% off and 85% right in sign). Trends between faces are barely tested. No measured case had a halogen, a precursor or a large ligand, or was on Mo or a compound.", "A random 75 early fragments were searched again, about three times as hard and from another seed. In rev-vdW-DF2 that found a state over 0.1 eV lower (3% of a mean formation energy) in 6 of them, by at most 0.8 eV. The larger ones among them had had about 50 to 65 starts on PET-MAD, where later ones have 112."], "adsorption_energy_eV": {"reaction": "cyclo[CH(CH(CH3)2)CH2CH2CH(CH3)CH2CH2](g) → cyclo[CH(CH(CH3)2)CH2CH2CH(CH3)CH2CH2]*", "rev-vdW-DF2": -1.1, "r²SCAN+rVV10": -1.41, "optB88-vdW": -1.23, "RPBE": 0.6, "range": "2.01 eV, 185% of their mean size (0.31 eV without RPBE)", "signs": "differ, but only by RPBE's"}, "formation_energy_eV": {"reaction": "10 CH4(g) → cyclo[CH(CH(CH3)2)CH2CH2CH(CH3)CH2CH2]* + 10 H2(g)", "rev-vdW-DF2": 5.13, "r²SCAN+rVV10": 5.69, "optB88-vdW": 5.01, "RPBE": 8.64, "range": "3.63 eV, 59% of their mean size (0.68 eV without RPBE)", "signs": "agree"}, "desorption": {"about": "Whole, by detailed balance with an ideal gas, assuming that every collision sticks with no barrier, on 15 sites a nm². It may react sooner. The adsorbate's atoms vibrate harmonically on a rigid slab, with imaginary modes and those under 50 cm⁻¹ raised to that, which understates the entropy of what is loosely bound.", "°C": [200, 300, 400], "rev-vdW-DF2_zero_point_change_on_adsorbing_eV": -0.14, "free_energy_of_adsorption_at_10_Pa_eV": {"rev-vdW-DF2": [0.11, 0.38, 0.64], "r²SCAN+rVV10": [-0.2, 0.07, 0.33], "optB88-vdW": [-0.02, 0.25, 0.51]}, "log10_rate_constant_per_s": {"rev-vdW-DF2": [5.0, 7.1, 8.6], "r²SCAN+rVV10": [1.7, 4.4, 6.2], "optB88-vdW": [3.6, 6.0, 7.6], "range": [3.3, 2.7, 2.4]}, "unbound_at_this_structure_or_too_weakly_bound_for_a_rate_in": ["RPBE"]}, "in_rev-vdW-DF2": {"bonded": "no bond to the slab", "bonds_to_the_slab_Å": "none, and the nearest contact is 2.07 Å", "own_bonds_Å": {"C1–C5": 1.52, "C5–C7": 1.53, "C7–C10": 1.52, "C10–C13": 1.53, "C13–H14": 1.14, "C13–C15": 1.54, "C15–C17": 1.53, "C15–C21": 1.53, "C13–C25": 1.53, "C5–C28": 1.53, "C25–C28": 1.53}, "bader_charge_e": 0.04, "bader_charges_e": {"C1": 0.02, "C5": 0.07, "C7": 0.04, "C10": 0.03, "C13": 0.04, "C15": 0.06, "C17": 0.02, "C21": 0.01, "C25": 0.04, "C28": 0.03}, "work_function_eV": {"clean": 5.29, "with_it": 4.43}, "largest_move_of_a_slab_atom_Å": 0.03, "wavenumbers_cm-1": "24 45 49 71 75 87 105 115 194 209 221 242 248 289 305 322 336 400 421 443 471 506 589 740 751 782 841 857 879 892 917 924 942 961 983 992 1016 1032 1061 1082 1101 1118 1139 1151 1171 1180 1199 1233 1235 1262 1275 1284 1285 1299 1305 1312 1321 1331 1339 1352 1362 1390 1397 1404 1410 1422 1428 1431 1447 1453 2455 2569 2700 2734 2748 2816 2862 2863 2905 2933 2939 2955 2957 2963 2966 2967 2999 3007 3009 3018", "poses_and_their_eV_above_it_on_the_structures_mesh": [["no bond to the slab", 0.0], ["no bond to the slab", 0.07], ["no bond to the slab", 0.1]], "structure_Å": "C1 0.00 0.00 3.61; H2 0.93 0.54 3.81; H3 0.01 -0.27 2.53; H4 0.01 -0.94 4.17; C5 -1.23 0.84 3.93; H6 -1.22 1.07 5.01; C7 -1.23 2.17 3.18; H8 -1.20 1.91 2.08; H9 -0.30 2.74 3.36; C10 -2.46 3.02 3.45; H11 -2.43 3.35 4.50; H12 -2.44 3.94 2.83; C13 -3.77 2.26 3.19; H14 -3.77 1.99 2.08; C15 -5.02 3.14 3.39; H16 -4.96 3.93 2.61; C17 -5.08 3.85 4.75; H18 -5.07 3.13 5.58; H19 -6.02 4.43 4.82; H20 -4.25 4.55 4.89; C21 -6.32 2.37 3.15; H22 -7.17 3.05 3.04; H23 -6.25 1.75 2.22; H24 -6.54 1.65 3.96; C25 -3.78 0.91 3.92; H26 -4.68 0.34 3.63; H27 -3.86 1.09 5.01; C28 -2.53 0.09 3.62; H29 -2.56 -0.87 4.16; H30 -2.53 -0.18 2.54"}, "run_times": ["a search for a fragment's poses with the learned potential PET-MAD (130 atoms): 441 s on 16 vCPUs (AMD EPYC).", "relaxations with a learned potential, and not DFT (130 atoms): 19 s on one shared H100.", "rev-vdW-DF2 relaxation of a slab, 5 runs (100 to 130 atoms): 82 to 432 s each on 16 vCPUs (AMD EPYC).", "rev-vdW-DF2 single point on a slab, with a search for lower electronic states, 3 runs (100 to 130 atoms): 47 to 779 s each on 16 vCPUs (AMD EPYC).", "r²SCAN+rVV10 single point on a slab, with a search for lower electronic states, 2 runs (100 to 130 atoms): 266 to 495 s each on 16 vCPUs (AMD EPYC).", "optB88-vdW single point on a slab, with a search for lower electronic states, 2 runs (100 to 130 atoms): 78 to 101 s each on 16 vCPUs (AMD EPYC).", "RPBE single point on a slab, with a search for lower electronic states, 2 runs (100 to 130 atoms): 54 to 90 s each on 16 vCPUs (AMD EPYC).", "rev-vdW-DF2 force constants of an adsorbate by finite differences in the DFT code, 5 runs (130 atoms): 1,059 to 1,121 s each on 16 vCPUs (AMD EPYC)."]}